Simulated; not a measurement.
{"formula": "K4SmNp3O12", "space_group": "P-1", "property": "magnetic ground state among collinear orders", "method": {"name": "r²SCAN+U (U = 1 eV on Np)", "program": "our DFT code", "known_error": "Our tests don't give its error for the magnetic order of a compound of Np or Pu, and it can choose the wrong order, or give one to a crystal that really has none."}, "notes": ["The moments are spins alone, and a site's is that within a sphere whose radius is about 0.4 of its atom's shortest bond.", "A label such as Np1 counts that element's sites, in the structure's order.", "The crystal's structure is within 0.1 Å of space group C2/m.", "Sm is calculated as trivalent, with its 4f electrons held in the core, so their moment and levels are left out. Its PAW file is pslibrary's, regenerated with an added f projector that was set by agreement with VASP.", "Sm's empty 4f level may really lie below the conduction band, and narrow the gap.", "The moments on neptunium are the spins alone, without the orbital moment, which opposes the spin and is usually as large or larger. The real moments on neptunium, and their order, may be quite different, or they may vanish.", "VASP's runs for spin–orbit coupling didn't start from the ground state's filling of the orbitals, and with a U they may have ended in others.", "The ground state's values with spin–orbit coupling are our DFT code's without it, plus the changes that VASP finds in r²SCAN+U, since our DFT code can't add it with our PAW files that hold 4f electrons in the core.", "With a U, an order of the f orbitals can distort a crystal far more than it really does."], "caution": "Some of these results are doubtful; see the notes after them.", "structure": {"cell": {"a": 7.431, "b": 7.439, "c": 7.442, "alpha": 109.66, "beta": 109.33, "gamma": 109.31}, "sites": [["K", "1a", 0, 0, 0], ["K", "1e", 0.5, 0.5, 0], ["K", "1f", 0.5, 0, 0.5], ["K", "1g", 0, 0.5, 0.5], ["Sm", "1b", 0, 0, 0.5], ["Np", "1c", 0, 0.5, 0], ["Np", "1d", 0.5, 0, 0], ["Np", "1h", 0.5, 0.5, 0.5], ["O", "2i", 0.0036, 0.7251, 0.2382], ["O", "2i", 0.26, 0.4936, 0.2532], ["O", "2i", 0.2607, 0.7673, 0.0071], ["O", "2i", 0.2676, 0.007, 0.7747], ["O", "2i", 0.2678, 0.2623, 0.4946], ["O", "2i", 0.4863, 0.7434, 0.7428]], "relaxed_in": "r²SCAN+U (U = 1 eV on Np)", "starting_structure": "a calculated one from the Alexandria database"}, "values": {"magnetic_order_without_4f_moments": "ferrimagnetic", "kind_of_order_is_decided_in_this_method": false, "net_moment_without_4f_moments_μB_per_formula_unit": 2.0, "magnetisation_without_4f_moments_T": 0.073, "site_moments_without_4f_moments_μB": {"Np1": 1.7, "Np3": 1.04, "Np2": -1.01, "O3": 0.03, "O2": -0.06, "O1": -0.09, "O5": -0.05, "O4": 0.05}, "with_spin_orbit": {"sizes_of_spin_moments_without_4f_moments_μB": {"Np": {"from": 0.97, "to": 1.56}}, "net_spin_moment_without_4f_moments_μB_per_formula_unit": 1.85}, "without_it_on_the_same_k_points": {"sizes_of_spin_moments_without_4f_moments_μB": {"Np": {"from": 1.02, "to": 1.72}}, "net_spin_moment_without_4f_moments_μB_per_formula_unit": 2.0}, "list_of_orders": [{"order": "spins opposed in 1/3 of the Np–Np pairs at 4.30 Å and 2/3 at 6.08 Å", "energy_meV_per_magnetic_atom": -4.9}, {"order": "spins opposed in 2/3 of the Np–Np pairs at 4.30 Å and half at 6.08 Å", "energy_meV_per_magnetic_atom": -4.8}, {"order": "the ground state's order (spins opposed in 2/3 of the Np–Np pairs at 4.30 Å and 2/3 at 6.08 Å)", "energy_meV_per_magnetic_atom": -4.3}, {"order": "spins opposed in all of the Np–Np pairs at 4.30 Å and none at 6.08 Å", "energy_meV_per_magnetic_atom": -3.2}, {"order": "parallel spins", "energy_meV_per_magnetic_atom": 0}]}, "ground_state": {"method": "r²SCAN+U", "program": "our DFT code", "energy_above_hull_meV_per_atom": 5}, "notes_on_the_results": {"notes": ["The values with spin–orbit coupling rest on a further run, with no atom moved and the spins started along c. All the others leave it out. That run, and the one without it on the same k-points, are VASP's in r²SCAN+U, since our DFT code can't add it with our PAW files that hold 4f electrons in the core. VASP's hold them there too. A small change in an actinide's spin doesn't show that the coupling matters little.", "By their coarse meshes of k-points, the list's energies can be several meV off.", "The crystal's relaxation began in space group Im-3m with 20 atoms in the primitive cell, and didn't keep that symmetry.", "The magnetic order is undecided, since the lowest states are too close to rank with confidence. One of them has opposed spins and no net moment, and the values are for another. Spins are opposed in all of the Np2–Np3 pairs at 4.29 Å and in none of the Np1–Np3 pairs at 4.30 Å. The pairs that O bridges at over 140° are Np–O–Np at 4.30 Å (176 to 177°), 2/3 opposed.", "No state is clearly lower than this one, of those found from 11 collinear starts. The list's distances and energies, per Np, are from rougher runs with fewer k-points, on the structure relaxed from parallel spins. With the two compared states relaxed and with the full k-points, this state lies 4.7 meV per Np below parallel spins. The order that is lowest in the list has no final run to set against this one, so the pattern of the opposed spins is in doubt. The gap depends on the order: in r²SCAN+U and on the same k-points, another state, with opposed spins and no net moment, has a gap that is 0.06 eV wider. The list leaves out further states, from +0.5 up.", "The electrons with a U may settle in several states, and this is the lowest that a search found in this cell. The orbitals with a U have less symmetry than the starting structure, and the atoms were free to follow. A run that starts from free atoms' orbitals, with high parallel spins, ends instead in a metal. That lies 9 meV per atom above the lowest state that a search of the orbitals finds, with both on a starting guess that a learned potential had relaxed and DFT hadn't."]}}